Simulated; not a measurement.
{"formula": "Cs2RbNpF8", "space_group": "I-4m2", "property": "relaxed structure and formation energy", "method": {"name": "r²SCAN+U (U = 1 eV on Np)", "program": "dft", "known_error": "On 18 oxides and halides of Np and Pu in our tests, each left out of the fit of its elements' energies, it missed measured formation enthalpies by 0.04 eV per atom on average, but, partly against estimated enthalpies, it put some halides 0.05 to 0.27 too low."}, "notes": ["A learned potential took the relaxation's first steps, and DFT finished it. No distortion of lower symmetry was looked for, except any that an order of spins or orbitals brings, so the crystal may be unstable against one.", "The values with spin–orbit coupling rest on a further run, with no atom moved and the spins started along c. All the others leave it out.", "The hull is built from a list of measured and predicted phases of these elements, in the same method. Most of those were relaxed by a learned potential and then loosely by DFT, which in a few left the potential's cell as it was.", "The energies of the metals with a U, and of O₂, F₂ and Cl₂, each have a shift that is fitted to measured formation enthalpies.", "In our tests on halides, partly against estimated enthalpies, the method favoured trivalent Np too much, by up to 0.25 eV per atom, which bears on the energy above the hull.", "A label such as Cs1 counts that element's sites, in the structure's order.", "The formation energy is relative to bcc Cs, bcc Rb, Np's fitted energy and F₂'s fitted energy.", "Our list of phases has no other structure of this formula, so none was compared.", "The moments on neptunium are the spins alone, without the orbital moment, which opposes the spin and is usually as large or larger. The real moments on neptunium, and their order, may be quite different, or they may vanish.", "Neptunium has no stable isotope, so this crystal is radioactive.", "The formation energy isn't corrected for spin–orbit coupling.", "In our tests on NpO₂ and PuO₂, the gap in r²SCAN+U was 0.9 to 1.4 eV too narrow (against the measured gaps in McCleskey et al., J. Appl. Phys. 113, 013515, 2013).", "With spin–orbit coupling a gap in r²SCAN+U is usually too narrow, so it needn't be nearer the real one than the gap without.", "r²SCAN+U can choose the wrong magnetic order, or give one to a crystal that really has none."], "caution": "Some of these results are doubtful; see the notes after them.", "structure": {"cell": {"a": 6.429, "c": 12.238}, "sites": [["Cs", "2a", 0, 0, 0], ["Cs", "2c", 0, 0.5, 0.25], ["Rb", "2b", 0, 0, 0.5], ["Np", "2d", 0, 0.5, 0.75], ["F", "16j", 0.1941, 0.3009, 0.6462]], "relaxed_in": "r²SCAN+U (U = 1 eV on Np)", "before_relaxation": {"source": "a calculated one from the Alexandria database", "space_group": "I-4m2", "cell": {"a": 6.502, "c": 12.362}, "sites": [["Cs", "2a", 0, 0, 0], ["Cs", "2c", 0, 0.5, 0.25], ["Rb", "2b", 0, 0, 0.5], ["Np", "2d", 0, 0.5, 0.75], ["F", "16j", 0.194, 0.3015, 0.6466]]}}, "values": {"formation_energy_eV_per_atom": -3.342, "energy_above_hull_meV_per_atom": 0, "band_gap_eV": 1.61, "gap_is_direct": false, "least_direct_gap_eV": 1.63, "density_g_per_cm3": 4.86, "volume_Å3_per_atom": 21.08, "magnetic_order": "ferromagnetic", "kind_of_order_is_decided_in_this_method": false, "net_moment_μB_per_formula_unit": 2.0, "band_gap_with_spin_orbit_eV": 1.43, "dimensions_of_bonding": 3, "is_polar": false, "nearest_neighbours_Å": {"Np–F": 2.19, "Rb–F": 2.92, "Cs–F": 2.95}, "neighbours": {"Cs1": "8 F at 2.95 Å [distorted CsF₈ cube]", "Cs2": "8 F at 3.04 Å", "Rb": "8 F at 2.92 Å", "Np": "8 F at 2.19 Å [NpF₈ cube]", "F": "1 Np at 2.19 Å, 1 Rb at 2.92 Å and 2 Cs at 2.95 and 3.04 Å"}, "lowest_mixture_of_other_formulas": [{"formula": "Cs2NpF7", "space_group": "C2/c", "share_of_atoms": 0.556, "formation_energy_eV_per_atom": -3.413, "structure_is_by_analogy": true}, {"formula": "Rb3NpF8", "space_group": "I4/mmm", "share_of_atoms": 0.333, "formation_energy_eV_per_atom": -3.351, "structure_is_from": "Alexandria"}, {"formula": "CsF", "space_group": "Fm-3m", "share_of_atoms": 0.111, "formation_energy_eV_per_atom": -2.867, "structure_is_from": "the Materials Project"}], "energy_above_that_mixture_meV_per_atom": -10}, "notes_on_the_results": {"notes": ["The lowest orders that were compared lie within 1 meV per magnetic atom of each other, so in this method the crystal would order only below about 10 K, if at all, unless other pairs of spins couple more strongly.", "The relaxed crystal is itself among the listed phases, one from Alexandria.", "The magnetic order is undecided, since the lowest states are too close to rank with confidence.", "Occupations of the f shells' natural orbitals, out of 1 for each spin, with U = 1 eV on Np: Np, majority 0.99 × 2, 0.19, 0.15 × 2, 0.11, 0.10 and minority 0.18, 0.12 × 2, 0.10, 0.07, 0.05 × 2. These 5f orbitals are found without spin–orbit coupling, which would mix them, so the real states are combinations of them.", "The electrons with a U may settle in several states, and this is the lowest that a search found in this cell. The orbitals with a U have less symmetry than the starting structure, and the atoms were free to follow.", "The band gap is indirect, from the zone-boundary point k = (0, 0, 1) to the zone-boundary point k = (0.5, 0, 0.5). Both edges of the gap belong to the majority spin. The least direct gap within one spin lies at the zone-boundary point k = (0, 0, 1). Here k is in the reciprocal axes of the conventional cell."]}, "run_times": {"relaxation_and_ground_state": ["The learned potential PET-OMat, first guess at the structure, which DFT may not use (12 atoms): 6 s on 4 vCPUs (AMD EPYC).", "r²SCAN+U single point, 13 runs: from 10 s (12 atoms, 3×3×3 k-mesh, light settings) to 53 s (24 atoms, 16 k-points, spin-polarised, light settings) on 4 vCPUs (Intel Xeon), summing to 6.6 min.", "r²SCAN+U single point (12 atoms, 36 k-points, spin-polarised): 18 s on 16 vCPUs (Intel Xeon).", "r²SCAN+U search for the lowest filling of the orbitals, 2 runs (12 atoms, 16 k-points, spin-polarised, light settings): 17 s to 3.2 min each on 4 vCPUs (Intel Xeon).", "r²SCAN+U relaxation (12 atoms, 36 k-points, spin-polarised, 5 steps): 3.3 min on 4 vCPUs (Intel Xeon).", "r²SCAN+U relaxation, 4 runs (spin-polarised): from 37 s (12 atoms, 144 k-points, 2 steps) to 2.0 min (24 atoms, 72 k-points, 2 steps) on 16 vCPUs (Intel Xeon), summing to 4.5 min.", "r²SCAN+U single point with band energies, 2 runs (12 atoms, 144 k-points, spin-polarised): 37 s (bands at 62 k-points) and 37 s (bands at 35 k-points) on 16 vCPUs (Intel Xeon).", "r²SCAN+U single point with band energies (12 atoms, 3×3×3 k-mesh, bands at 13 k-points, spin-polarised): 38 s on 4 vCPUs (Intel Xeon).", "r²SCAN+U+SOC single point with band energies, 2 runs (12 atoms, 3×3×3 k-mesh): 47 s (bands at 13 k-points) and 4.6 min (with a search for the band edges over many further k-points) on 16 vCPUs (Intel Xeon).", "Together these used 4.0 vCPU-hours."]}}